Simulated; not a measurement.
{"formula": "PuBi", "space_group": "Fm-3m", "property": "plasma frequency and Fermi velocity", "method": {"name": "r²SCAN+rVV10", "program": "The DFT code and BoltzTraP2 26.3.1", "known_error": "In our tests on 28 metals, its plasma frequencies missed the measured ones by 13% in the median and were mostly too high, most of all in the magnets Fe and FeSn, at 1.7 and 2.6 times the measured."}, "notes": ["BoltzTraP2 interpolated the bands from 9866 irreducible k-points. The sums over the Fermi surface are at 300 K, without spin–orbit coupling, averaged over magnetic domains. The plasma frequency is Drude's, unscreened. All electrons are taken to have one mean free path λ, which isn't calculated. Correlations that make electrons heavier are left out.", "In reality an actinide's 5f bands are much changed by spin–orbit coupling and by correlation, which are left out, so these figures are only a rough guide wherever those bands reach the Fermi level.", "These are the figures of the magnetic order that is given, and can change much with that order.", "The remaining notes are on the crystal's structure and ground state.", "A partly filled 5f shell has several states in r²SCAN, and a calculation can end in one that is up to 0.1 eV per atom above the lowest, with another gap and another ranking of the magnetic orders. In our tests, r²SCAN's volumes for metals with moments on plutonium ran from 6% too small to 10% too large.", "The ground state's moments on plutonium are the spins alone, without the orbital moments that spin–orbit coupling brings. The real moments on plutonium, and their order, may be quite different, and in many such metals they vanish.", "DFT can miss strong correlation in the 5f bands of plutonium, so the real states at the Fermi level may be quite different.", "r²SCAN+rVV10 can give a metal moments that are too large, or that the real one lacks, and can choose the wrong order."], "caution": "The crystal's structure or ground state is in some doubt; see the notes after the results.", "structure": {"cell": {"a": 6.451}, "sites": [["Pu", "4a", 0, 0, 0], ["Bi", "4b", 0.5, 0.5, 0.5]], "relaxed_in": "r²SCAN+rVV10", "starting_structure": "a calculated one from the Materials Project"}, "values": {"plasma_frequency_eV": 1.36, "rms_fermi_velocity_1e5_m_per_s": 2.13, "resistivity_times_mean_free_path_1e-16_ohm_m2": 98.0}, "ground_state": {"method": "r²SCAN+rVV10", "program": "dft", "energy_above_hull_meV_per_atom": 0, "magnetic_order": "antiferromagnetic"}, "notes_on_the_results": {"notes": ["On their own k-mesh, these sums have 0.52 states per eV and atom at the Fermi level.", "The remaining notes are on the crystal's structure and ground state.", "In its magnetic order, a distortion strains the crystal by up to 0.3%, which is averaged out in the structure that is given.", "Spin–orbit coupling takes the ground state's density of states at the Fermi level from 0.50 to 0.00 per eV per atom. So large a change may come from a sharp peak, and is then unreliable."]}, "run_times": {"this_property": ["r²SCAN+rVV10 single point with band energies, 31 runs (8 atoms, 392 k-points, spin-polarised): from 46 s (bands at 84 k-points) to 2.6 min (bands at 611 k-points) on 16 vCPUs (AMD EPYC), summing to 50 min.", "BoltzTraP2, band interpolation and Boltzmann transport, 5 runs (8 atoms, 20 bands): from 5 s (30 irreducible k-points) to 16 s (1,221 irreducible k-points) on 4 vCPUs (Intel Xeon), summing to 38 s.", "BoltzTraP2, band interpolation and Boltzmann transport, 2 runs (8 atoms, 20 bands): 2.0 min (3,520 irreducible k-points) and 8.8 min (9,866 irreducible k-points) on 32 vCPUs (Intel Xeon).", "Together these used 19 vCPU-hours."]}}